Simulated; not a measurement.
{"series": "On β-ZrF₄(100), a reagent hands one Cl to one Zr atom, and leaves with one of the surface's halogen atoms", "what_changes": "the reagent", "about": "These values are gathered from the members' own records, and the series may have further members that aren't given here. A pair of members is compared in the methods that have both. The methods disagree on it if two put it in opposite orders, each by more than any stated margin, and it's otherwise too close to tell if one is within that margin. Signs are counted likewise. A percentage is null where the mean size is within the margin. Agreement between methods doesn't show that they're right.", "quantities": [{"quantity": "the barrier from the lowest earlier minimum on the surface to the saddle, in eV", "methods_and_checks": ["A model of a step in thermal atomic layer etching. Materials and reagents are varied systematically, so this pair needn't be a known or workable etch. A star marks what is bound to the surface. Each gas is the one written molecule, though some would condense or form dimers, as those of Al and Ga do strongly. Plane-wave PAW DFT on slabs in the DFT code, with no zero-point terms. A learned potential proposed the structures, r²SCAN+rVV10 converged them, and any other method is a single point on those. This sort missed our check against the temperatures at which chlorosilanes begin to exchange Cl for F on fluoride powders, which tests only an order. Over 14 cases, the path's highest point over the free reagent in r²SCAN+rVV10 put 16 of 22 like pairs (73%) in the measured order, where the mark was 75% and chance gives 50%. No other reagent or sort of surface was tested. Si(CH₃)₄, which doesn't react, lay above SiCl₄ on 5 of the 5 fluorides that have both values, where the mark was 5 of 6. No single step's measured barrier was found. RPBE has no dispersion term, so can put a state that dispersion binds, as it does a large adsorbed molecule, far too high. The methods' agreement is therefore also counted without it. A search with twice the effort and another seed led DFT to a highest saddle or a product over 0.1 eV lower in 8 of 28 repeated cases (by up to 1.19 eV), and to another sort of outcome in 3. On bare oxides alone, it found a lower one in 4 of 7. "], "members": [{"member": "AlCl(CH₃)₂", "note": "F* + AlCl(CH₃)₂ → Cl* + AlF(CH₃)₂. Al goes to a terminal F of the same Zr atom. The Al–F bond is already made at the path's start, and its forming may have a barrier. In r²SCAN+rVV10 this path's own products lie 1.5 eV above the saddle. Its own record lists a doubt.", "r²SCAN+rVV10": 0.31, "HSE06-D3(BJ)": 0.34, "rev-vdW-DF2": 0.25, "RPBE": 0.2, "ωB97M-V": 0.28}, {"member": "AlCl₂(CH₃)", "note": "No reliable value was found."}, {"member": "AlCl₃", "note": "No reliable value was found."}, {"member": "BCl₃", "note": "No reliable value was found."}, {"member": "CCl₄", "note": "F* + CCl₄ → Cl* + CFCl₃. C goes to a terminal F of the same Zr atom. On its way CCl₃ is held as a cation, with a Bader charge of +0.9.", "r²SCAN+rVV10": 0.51, "HSE06-D3(BJ)": 0.65, "rev-vdW-DF2": 0.56, "RPBE": 0.64, "ωB97M-V": 0.73}, {"member": "CH₃COCl", "note": "F* + CH₃COCl → Cl* + CH₃COF. C goes to a terminal F of the same Zr atom. On its way C₂H₃O is held as a cation, with a Bader charge of +0.9. In r²SCAN+rVV10 this path's own products lie 0.4 eV above the saddle. No path was converged up to one of its minima, so a higher saddle may lie there. Its own record lists a doubt.", "r²SCAN+rVV10": 0.97, "HSE06-D3(BJ)": 0.94, "rev-vdW-DF2": 0.96, "RPBE": 0.74, "ωB97M-V": 1.01}, {"member": "GaCl₃", "note": "F* + GaCl₃ → Cl* + GaFCl₂. Ga goes to a terminal F of the same Zr atom. The Ga–F bond is already made at the path's start, and its forming may have a barrier. In r²SCAN+rVV10 this path's own products lie 1.5 eV above the saddle.", "r²SCAN+rVV10": 0.45, "HSE06-D3(BJ)": 0.53, "rev-vdW-DF2": 0.48, "RPBE": 0.56, "ωB97M-V": 0.48}, {"member": "GeCl₄", "note": "F* + GeCl₄ → Cl* + GeFCl₃. Ge goes to a terminal F of the same Zr atom. In r²SCAN+rVV10 this path's own products lie 0.2 eV above the saddle.", "r²SCAN+rVV10": 0.68, "HSE06-D3(BJ)": 0.74, "rev-vdW-DF2": 0.68, "RPBE": 0.77, "ωB97M-V": 0.75}, {"member": "HCl", "note": "F* + HCl → Cl* + HF. H goes to a terminal F of the same Zr atom. Another pose relaxed to a reacted state, so there may be an easier way. In r²SCAN+rVV10 this path's own products lie 0.3 eV above the saddle. Its own record lists a doubt.", "r²SCAN+rVV10": 0.57, "HSE06-D3(BJ)": 0.6, "rev-vdW-DF2": 0.52, "RPBE": 0.34, "ωB97M-V": 0.68}, {"member": "NbCl₅", "note": "F* + NbCl₅ → Cl* + NbFCl₄. Nb goes to a terminal F of the same Zr atom. The Nb–F bond is already made at the path's start, and its forming may have a barrier. In r²SCAN+rVV10 this path's own products lie 0.8 eV above the saddle.", "r²SCAN+rVV10": 0.45, "HSE06-D3(BJ)": 0.41, "rev-vdW-DF2": 0.41, "RPBE": 0.26, "ωB97M-V": 0.44}, {"member": "PCl₃", "note": "F* + PCl₃ → Cl* + PFCl₂. P goes to a terminal F of the same Zr atom. In r²SCAN+rVV10 another proposed path, which the kept run didn't follow, has a saddle 0.2 eV lower. Its own record lists a doubt. ", "r²SCAN+rVV10": 1.0, "HSE06-D3(BJ)": 1.16, "rev-vdW-DF2": 0.83, "RPBE": 0.85, "ωB97M-V": 1.02}, {"member": "SOCl₂", "note": "F* + SOCl₂ → Cl* + SOFCl. S goes to a terminal F of the same Zr atom. No path was converged up to one of its minima, so a higher saddle may lie there. In r²SCAN+rVV10 another proposed path, which the kept run didn't follow, has a saddle 0.4 eV lower. Its own record lists a doubt. ", "r²SCAN+rVV10": 1.21, "HSE06-D3(BJ)": 1.35, "rev-vdW-DF2": 1.0, "RPBE": 0.78, "ωB97M-V": 1.4}, {"member": "SiCl(CH₃)₃", "note": "F* + SiCl(CH₃)₃ → Cl* + SiF(CH₃)₃. Si goes to a terminal F of the same Zr atom. Its own record lists a doubt.", "r²SCAN+rVV10": 1.0, "HSE06-D3(BJ)": 1.03, "rev-vdW-DF2": 0.94, "RPBE": 0.9, "ωB97M-V": 1.02}, {"member": "SiCl₂(CH₃)₂", "note": "F* + SiCl₂(CH₃)₂ → Cl* + SiFCl(CH₃)₂. Si goes to a terminal F that isn't bonded to that Zr atom. Its own record lists a doubt.", "r²SCAN+rVV10": 0.94, "HSE06-D3(BJ)": 0.98, "rev-vdW-DF2": 0.95, "RPBE": 1.16, "ωB97M-V": 0.95}, {"member": "SiCl₃(CH₃)", "note": "F* + SiCl₃(CH₃) → Cl* + SiFCl₂(CH₃). Si goes to a terminal F of the same Zr atom.", "r²SCAN+rVV10": 0.87, "HSE06-D3(BJ)": 0.88, "rev-vdW-DF2": 0.82, "RPBE": 0.83, "ωB97M-V": 0.9}, {"member": "SiCl₄", "note": "F* + SiCl₄ → Cl* + SiFCl₃. Si goes to a terminal F that isn't bonded to that Zr atom. Its own record lists a doubt.", "r²SCAN+rVV10": 0.84, "HSE06-D3(BJ)": 0.88, "rev-vdW-DF2": 0.9, "RPBE": 1.17, "ωB97M-V": 0.86}, {"member": "SiFCl₃", "note": "F* + SiFCl₃ → Cl* + SiF₂Cl₂. Si goes to a terminal F that isn't bonded to that Zr atom. Its own record lists a doubt.", "r²SCAN+rVV10": 0.91, "HSE06-D3(BJ)": 0.95, "rev-vdW-DF2": 0.97, "RPBE": 1.29, "ωB97M-V": 0.93}, {"member": "SiHCl(CH₃)₂", "note": "F* + SiHCl(CH₃)₂ → Cl* + SiHF(CH₃)₂. Si goes to a terminal F of the same Zr atom.", "r²SCAN+rVV10": 0.87, "HSE06-D3(BJ)": 0.88, "rev-vdW-DF2": 0.82, "RPBE": 0.79, "ωB97M-V": 0.9}, {"member": "SnCl₄", "note": "F* + SnCl₄ → Cl* + SnFCl₃. Sn goes to a terminal F of the same Zr atom. The Sn–F bond is already made at the path's start, and its forming may have a barrier. In r²SCAN+rVV10 this path's own products lie 0.8 eV above the saddle.", "r²SCAN+rVV10": 0.48, "HSE06-D3(BJ)": 0.5, "rev-vdW-DF2": 0.5, "RPBE": 0.45, "ωB97M-V": 0.49}, {"member": "TiCl₄", "note": "F* + TiCl₄ → Cl* + TiFCl₃. Ti goes to a terminal F of the same Zr atom. The Ti–F bond is already made at the path's start, and its forming may have a barrier. In r²SCAN+rVV10 this path's own products lie 0.6 eV above the saddle. Its own record lists a doubt. Its saddle is very loose, or another motion's.", "r²SCAN+rVV10": 0.45, "HSE06-D3(BJ)": 0.43, "rev-vdW-DF2": 0.37, "RPBE": 0.28, "ωB97M-V": 0.43}], "agreement": {"margin": 0.03, "all methods but RPBE": {"on_each_member's_sign": {"agree": 17, "disagree": 0}, "on_each_pair's_order": {"agree": 107, "disagree": 9, "too_close_to_tell": 20}}, "all methods": {"on_each_member's_sign": {"agree": 17, "disagree": 0}, "on_each_pair's_order": {"agree": 92, "disagree": 24, "too_close_to_tell": 20}}, "HSE06-D3(BJ) against r²SCAN+rVV10": {"on_each_member's_sign": {"agree": 17, "disagree": 0}, "on_each_pair's_order": {"agree": 119, "disagree": 1, "too_close_to_tell": 16}, "mean_difference": 0.0435, "mean_absolute_difference_as_percent_of_the_mean_size": 7.4, "mean_absolute_difference_in_changes_between_members_as_percent_of_their_mean_size": 21.1}, "rev-vdW-DF2 against r²SCAN+rVV10": {"on_each_member's_sign": {"agree": 17, "disagree": 0}, "on_each_pair's_order": {"agree": 110, "disagree": 4, "too_close_to_tell": 22}, "mean_difference": -0.0324, "mean_absolute_difference_as_percent_of_the_mean_size": 8.1, "mean_absolute_difference_in_changes_between_members_as_percent_of_their_mean_size": 27.1}, "ωB97M-V against r²SCAN+rVV10": {"on_each_member's_sign": {"agree": 17, "disagree": 0}, "on_each_pair's_order": {"agree": 117, "disagree": 1, "too_close_to_tell": 18}, "mean_difference": 0.0447, "mean_absolute_difference_as_percent_of_the_mean_size": 7.0, "mean_absolute_difference_in_changes_between_members_as_percent_of_their_mean_size": 22.5}, "RPBE against r²SCAN+rVV10": {"on_each_member's_sign": {"agree": 17, "disagree": 0}, "on_each_pair's_order": {"agree": 96, "disagree": 19, "too_close_to_tell": 21}, "mean_difference": -0.0294, "mean_absolute_difference_as_percent_of_the_mean_size": 24.1, "mean_absolute_difference_in_changes_between_members_as_percent_of_their_mean_size": 80.7}}}, {"quantity": "the largest rise on the whole way from the reactants to the products, any desorption included, in eV", "methods_and_checks": ["A model of a step in thermal atomic layer etching. Materials and reagents are varied systematically, so this pair needn't be a known or workable etch. A star marks what is bound to the surface. Each gas is the one written molecule, though some would condense or form dimers, as those of Al and Ga do strongly. Plane-wave PAW DFT on slabs in the DFT code, with no zero-point terms. A learned potential proposed the structures, r²SCAN+rVV10 converged them, and any other method is a single point on those. This sort missed our check against the temperatures at which chlorosilanes begin to exchange Cl for F on fluoride powders, which tests only an order. Over 14 cases, the path's highest point over the free reagent in r²SCAN+rVV10 put 16 of 22 like pairs (73%) in the measured order, where the mark was 75% and chance gives 50%. No other reagent or sort of surface was tested. Si(CH₃)₄, which doesn't react, lay above SiCl₄ on 5 of the 5 fluorides that have both values, where the mark was 5 of 6. No single step's measured barrier was found. RPBE has no dispersion term, so can put a state that dispersion binds, as it does a large adsorbed molecule, far too high. The methods' agreement is therefore also counted without it. A search with twice the effort and another seed led DFT to a highest saddle or a product over 0.1 eV lower in 8 of 28 repeated cases (by up to 1.19 eV), and to another sort of outcome in 3. On bare oxides alone, it found a lower one in 4 of 7. "]}, {"quantity": "the saddle's energy from the gas, in eV", "methods_and_checks": ["A model of a step in thermal atomic layer etching. Materials and reagents are varied systematically, so this pair needn't be a known or workable etch. A star marks what is bound to the surface. Each gas is the one written molecule, though some would condense or form dimers, as those of Al and Ga do strongly. Plane-wave PAW DFT on slabs in the DFT code, with no zero-point terms. A learned potential proposed the structures, r²SCAN+rVV10 converged them, and any other method is a single point on those. This sort missed our check against the temperatures at which chlorosilanes begin to exchange Cl for F on fluoride powders, which tests only an order. Over 14 cases, the path's highest point over the free reagent in r²SCAN+rVV10 put 16 of 22 like pairs (73%) in the measured order, where the mark was 75% and chance gives 50%. No other reagent or sort of surface was tested. Si(CH₃)₄, which doesn't react, lay above SiCl₄ on 5 of the 5 fluorides that have both values, where the mark was 5 of 6. No single step's measured barrier was found. RPBE has no dispersion term, so can put a state that dispersion binds, as it does a large adsorbed molecule, far too high. The methods' agreement is therefore also counted without it. A search with twice the effort and another seed led DFT to a highest saddle or a product over 0.1 eV lower in 8 of 28 repeated cases (by up to 1.19 eV), and to another sort of outcome in 3. On bare oxides alone, it found a lower one in 4 of 7. "]}, {"quantity": "the adsorption energy, in eV", "methods_and_checks": ["A model of a step in thermal atomic layer etching. Materials and reagents are varied systematically, so this pair needn't be a known or workable etch. A star marks what is bound to the surface. Each gas is the one written molecule, though some would condense or form dimers, as those of Al and Ga do strongly. Plane-wave PAW DFT on slabs in the DFT code, with no zero-point terms. A learned potential proposed the structures, r²SCAN+rVV10 converged them, and any other method is a single point on those. This sort missed our check against the temperatures at which chlorosilanes begin to exchange Cl for F on fluoride powders, which tests only an order. Over 14 cases, the path's highest point over the free reagent in r²SCAN+rVV10 put 16 of 22 like pairs (73%) in the measured order, where the mark was 75% and chance gives 50%. No other reagent or sort of surface was tested. Si(CH₃)₄, which doesn't react, lay above SiCl₄ on 5 of the 5 fluorides that have both values, where the mark was 5 of 6. No single step's measured barrier was found. RPBE has no dispersion term, so can put a state that dispersion binds, as it does a large adsorbed molecule, far too high. The methods' agreement is therefore also counted without it. A search with twice the effort and another seed led DFT to a highest saddle or a product over 0.1 eV lower in 8 of 28 repeated cases (by up to 1.19 eV), and to another sort of outcome in 3. On bare oxides alone, it found a lower one in 4 of 7. "], "members": [{"member": "AlCl(CH₃)₂", "note": "F* + AlCl(CH₃)₂ → Cl* + AlF(CH₃)₂. The gas is bound as an adduct, by its Al to the surface's F. Its own record lists a doubt.", "r²SCAN+rVV10": -1.79, "HSE06-D3(BJ)": -1.7, "rev-vdW-DF2": -1.4, "RPBE": -0.25, "ωB97M-V": -1.74}, {"member": "AlCl₂(CH₃)", "note": "F* + AlCl₂(CH₃) → Cl* + AlFCl(CH₃). The gas is bound as an adduct, by its Al to the surface's F. A ligand has all but passed to the surface. Its own record lists a doubt.", "r²SCAN+rVV10": -1.84, "HSE06-D3(BJ)": -1.65, "rev-vdW-DF2": -1.36, "RPBE": 0.03, "ωB97M-V": -1.77}, {"member": "AlCl₃", "note": "F* + AlCl₃ → Cl* + AlFCl₂. The gas is bound as an adduct, by its Al to the surface's F.", "r²SCAN+rVV10": -1.83, "HSE06-D3(BJ)": -1.65, "rev-vdW-DF2": -1.32, "RPBE": 0.05, "ωB97M-V": -1.75}, {"member": "BCl₃", "note": "F* + BCl₃ → Cl* + BFCl₂. The gas is bound as an adduct, by its B to the surface's F. Its own record lists a doubt.", "r²SCAN+rVV10": -0.55, "HSE06-D3(BJ)": -0.36, "rev-vdW-DF2": -0.21, "RPBE": 0.93, "ωB97M-V": -0.49}, {"member": "CCl₄", "note": "F* + CCl₄ → Cl* + CFCl₃.", "r²SCAN+rVV10": -0.58, "HSE06-D3(BJ)": -0.47, "rev-vdW-DF2": -0.35, "RPBE": 0.7, "ωB97M-V": -0.54}, {"member": "CH₃COCl", "note": "F* + CH₃COCl → Cl* + CH₃COF. Its own record lists a doubt.", "r²SCAN+rVV10": -1.31, "HSE06-D3(BJ)": -1.18, "rev-vdW-DF2": -1.03, "RPBE": 0.02, "ωB97M-V": -1.35}, {"member": "GaCl₃", "note": "F* + GaCl₃ → Cl* + GaFCl₂. The gas is bound as an adduct, by its Ga to the surface's F.", "r²SCAN+rVV10": -1.31, "HSE06-D3(BJ)": -1.22, "rev-vdW-DF2": -0.93, "RPBE": 0.12, "ωB97M-V": -1.29}, {"member": "GeCl₄", "note": "F* + GeCl₄ → Cl* + GeFCl₃.", "r²SCAN+rVV10": -0.59, "HSE06-D3(BJ)": -0.58, "rev-vdW-DF2": -0.37, "RPBE": 0.65, "ωB97M-V": -0.6}, {"member": "HCl", "note": "F* + HCl → Cl* + HF. Its own record lists a doubt.", "r²SCAN+rVV10": -0.66, "HSE06-D3(BJ)": -0.56, "rev-vdW-DF2": -0.48, "RPBE": 0.2, "ωB97M-V": -0.6}, {"member": "NbCl₅", "note": "F* + NbCl₅ → Cl* + NbFCl₄. The gas is bound as an adduct, by its Nb to the surface's F.", "r²SCAN+rVV10": -1.25, "HSE06-D3(BJ)": -1.19, "rev-vdW-DF2": -0.89, "RPBE": 0.41, "ωB97M-V": -1.3}, {"member": "PCl₃", "note": "F* + PCl₃ → Cl* + PFCl₂. Its own record lists a doubt.", "r²SCAN+rVV10": -0.69, "HSE06-D3(BJ)": -0.69, "rev-vdW-DF2": -0.42, "RPBE": 0.54, "ωB97M-V": -0.63}, {"member": "SOCl₂", "note": "F* + SOCl₂ → Cl* + SOFCl. Its own record lists a doubt.", "r²SCAN+rVV10": -1.08, "HSE06-D3(BJ)": -1.03, "rev-vdW-DF2": -0.77, "RPBE": 0.33, "ωB97M-V": -1.2}, {"member": "SiCl(CH₃)₃", "note": "F* + SiCl(CH₃)₃ → Cl* + SiF(CH₃)₃. Its own record lists a doubt.", "r²SCAN+rVV10": -1.05, "HSE06-D3(BJ)": -1.01, "rev-vdW-DF2": -0.82, "RPBE": 0.28, "ωB97M-V": -1.08}, {"member": "SiCl₂(CH₃)₂", "note": "F* + SiCl₂(CH₃)₂ → Cl* + SiFCl(CH₃)₂. Its own record lists a doubt.", "r²SCAN+rVV10": -0.89, "HSE06-D3(BJ)": -0.85, "rev-vdW-DF2": -0.67, "RPBE": 0.42, "ωB97M-V": -0.91}, {"member": "SiCl₃(CH₃)", "note": "F* + SiCl₃(CH₃) → Cl* + SiFCl₂(CH₃).", "r²SCAN+rVV10": -0.71, "HSE06-D3(BJ)": -0.69, "rev-vdW-DF2": -0.49, "RPBE": 0.56, "ωB97M-V": -0.73}, {"member": "SiCl₄", "note": "F* + SiCl₄ → Cl* + SiFCl₃. Its own record lists a doubt.", "r²SCAN+rVV10": -0.56, "HSE06-D3(BJ)": -0.55, "rev-vdW-DF2": -0.35, "RPBE": 0.68, "ωB97M-V": -0.57}, {"member": "SiFCl₃", "note": "F* + SiFCl₃ → Cl* + SiF₂Cl₂. Its own record lists a doubt.", "r²SCAN+rVV10": -0.74, "HSE06-D3(BJ)": -0.7, "rev-vdW-DF2": -0.5, "RPBE": 0.43, "ωB97M-V": -0.74}, {"member": "SiHCl(CH₃)₂", "note": "F* + SiHCl(CH₃)₂ → Cl* + SiHF(CH₃)₂.", "r²SCAN+rVV10": -0.94, "HSE06-D3(BJ)": -0.9, "rev-vdW-DF2": -0.73, "RPBE": 0.31, "ωB97M-V": -0.97}, {"member": "SnCl₄", "note": "F* + SnCl₄ → Cl* + SnFCl₃. The gas is bound as an adduct, by its Sn to the surface's F.", "r²SCAN+rVV10": -0.73, "HSE06-D3(BJ)": -0.67, "rev-vdW-DF2": -0.43, "RPBE": 0.67, "ωB97M-V": -0.73}, {"member": "TiCl₄", "note": "F* + TiCl₄ → Cl* + TiFCl₃. The gas is bound as an adduct, by its Ti to the surface's F. A ligand has all but passed to the surface. Its own record lists a doubt.", "r²SCAN+rVV10": -0.97, "HSE06-D3(BJ)": -0.92, "rev-vdW-DF2": -0.54, "RPBE": 0.77, "ωB97M-V": -0.94}], "agreement": {"margin": 0.03, "all methods but RPBE": {"on_each_member's_sign": {"agree": 20, "disagree": 0}, "on_each_pair's_order": {"agree": 163, "disagree": 7, "too_close_to_tell": 20}}, "all methods": {"on_each_member's_sign": {"agree": 1, "disagree": 17, "too_close_to_tell": 2}, "on_each_pair's_order": {"agree": 137, "disagree": 26, "too_close_to_tell": 27}}, "HSE06-D3(BJ) against r²SCAN+rVV10": {"on_each_member's_sign": {"agree": 20, "disagree": 0}, "on_each_pair's_order": {"agree": 168, "disagree": 2, "too_close_to_tell": 20}, "mean_difference": 0.075, "mean_absolute_difference_as_percent_of_the_mean_size": 7.5, "mean_absolute_difference_in_changes_between_members_as_percent_of_their_mean_size": 13.9}, "rev-vdW-DF2 against r²SCAN+rVV10": {"on_each_member's_sign": {"agree": 20, "disagree": 0}, "on_each_pair's_order": {"agree": 169, "disagree": 4, "too_close_to_tell": 17}, "mean_difference": 0.3, "mean_absolute_difference_as_percent_of_the_mean_size": 29.9, "mean_absolute_difference_in_changes_between_members_as_percent_of_their_mean_size": 22.9}, "ωB97M-V against r²SCAN+rVV10": {"on_each_member's_sign": {"agree": 20, "disagree": 0}, "on_each_pair's_order": {"agree": 169, "disagree": 0, "too_close_to_tell": 21}, "mean_difference": 0.007, "mean_absolute_difference_as_percent_of_the_mean_size": 4.0, "mean_absolute_difference_in_changes_between_members_as_percent_of_their_mean_size": 11.9}, "RPBE against r²SCAN+rVV10": {"on_each_member's_sign": {"agree": 1, "disagree": 17, "too_close_to_tell": 2}, "on_each_pair's_order": {"agree": 143, "disagree": 23, "too_close_to_tell": 24}, "mean_difference": 1.4, "mean_absolute_difference_as_percent_of_the_mean_size": 139.1, "mean_absolute_difference_in_changes_between_members_as_percent_of_their_mean_size": 57.1}}}, {"quantity": "the reaction energy, in eV", "methods_and_checks": ["A model of a step in thermal atomic layer etching. Materials and reagents are varied systematically, so this pair needn't be a known or workable etch. A star marks what is bound to the surface. Each gas is the one written molecule, though some would condense or form dimers, as those of Al and Ga do strongly. Plane-wave PAW DFT on slabs in the DFT code, with no zero-point terms. A learned potential proposed the structures, r²SCAN+rVV10 converged them, and any other method is a single point on those. This sort missed our check against the temperatures at which chlorosilanes begin to exchange Cl for F on fluoride powders, which tests only an order. Over 14 cases, the path's highest point over the free reagent in r²SCAN+rVV10 put 16 of 22 like pairs (73%) in the measured order, where the mark was 75% and chance gives 50%. No other reagent or sort of surface was tested. Si(CH₃)₄, which doesn't react, lay above SiCl₄ on 5 of the 5 fluorides that have both values, where the mark was 5 of 6. No single step's measured barrier was found. RPBE has no dispersion term, so can put a state that dispersion binds, as it does a large adsorbed molecule, far too high. The methods' agreement is therefore also counted without it. A search with twice the effort and another seed led DFT to a highest saddle or a product over 0.1 eV lower in 8 of 28 repeated cases (by up to 1.19 eV), and to another sort of outcome in 3. On bare oxides alone, it found a lower one in 4 of 7. "], "members": [{"member": "AlCl(CH₃)₂", "note": "F* + AlCl(CH₃)₂ → Cl* + AlF(CH₃)₂. Its own record lists a doubt.", "r²SCAN+rVV10": 0.04, "HSE06-D3(BJ)": 0.03, "rev-vdW-DF2": 0.04, "RPBE": 0.18, "ωB97M-V": 0.06}, {"member": "AlCl₂(CH₃)", "note": "F* + AlCl₂(CH₃) → Cl* + AlFCl(CH₃). Its own record lists a doubt.", "r²SCAN+rVV10": 0.01, "HSE06-D3(BJ)": 0.01, "rev-vdW-DF2": 0.02, "RPBE": 0.16, "ωB97M-V": 0.03}, {"member": "AlCl₃", "note": "F* + AlCl₃ → Cl* + AlFCl₂.", "r²SCAN+rVV10": 0.02, "HSE06-D3(BJ)": 0.02, "rev-vdW-DF2": 0.03, "RPBE": 0.17, "ωB97M-V": 0.04}, {"member": "BCl₃", "note": "F* + BCl₃ → Cl* + BFCl₂. Its own record lists a doubt.", "r²SCAN+rVV10": -0.35, "HSE06-D3(BJ)": -0.36, "rev-vdW-DF2": -0.28, "RPBE": -0.15, "ωB97M-V": -0.34}, {"member": "CCl₄", "note": "F* + CCl₄ → Cl* + CFCl₃.", "r²SCAN+rVV10": -0.01, "HSE06-D3(BJ)": -0.01, "rev-vdW-DF2": 0.11, "RPBE": 0.17, "ωB97M-V": 0.06}, {"member": "CH₃COCl", "note": "F* + CH₃COCl → Cl* + CH₃COF. Its own record lists a doubt.", "r²SCAN+rVV10": 0.09, "HSE06-D3(BJ)": 0.02, "rev-vdW-DF2": 0.16, "RPBE": 0.27, "ωB97M-V": 0.05}, {"member": "GaCl₃", "note": "F* + GaCl₃ → Cl* + GaFCl₂.", "r²SCAN+rVV10": 0.61, "HSE06-D3(BJ)": 0.6, "rev-vdW-DF2": 0.62, "RPBE": 0.72, "ωB97M-V": 0.64}, {"member": "GeCl₄", "note": "F* + GeCl₄ → Cl* + GeFCl₃.", "r²SCAN+rVV10": 0.33, "HSE06-D3(BJ)": 0.35, "rev-vdW-DF2": 0.39, "RPBE": 0.48, "ωB97M-V": 0.37}, {"member": "HCl", "note": "F* + HCl → Cl* + HF. Its own record lists a doubt.", "r²SCAN+rVV10": 0.25, "HSE06-D3(BJ)": 0.18, "rev-vdW-DF2": 0.27, "RPBE": 0.39, "ωB97M-V": 0.27}, {"member": "NbCl₅", "note": "F* + NbCl₅ → Cl* + NbFCl₄.", "r²SCAN+rVV10": 0.01, "HSE06-D3(BJ)": 0.04, "rev-vdW-DF2": 0.06, "RPBE": 0.13, "ωB97M-V": -0.01}, {"member": "PCl₃", "note": "F* + PCl₃ → Cl* + PFCl₂. Its own record lists a doubt.", "r²SCAN+rVV10": -0.05, "HSE06-D3(BJ)": -0.05, "rev-vdW-DF2": 0.03, "RPBE": 0.15, "ωB97M-V": -0.08}, {"member": "SOCl₂", "note": "F* + SOCl₂ → Cl* + SOFCl. Its own record lists a doubt.", "r²SCAN+rVV10": 0.2, "HSE06-D3(BJ)": 0.16, "rev-vdW-DF2": 0.29, "RPBE": 0.4, "ωB97M-V": 0.11}, {"member": "SiCl(CH₃)₃", "note": "F* + SiCl(CH₃)₃ → Cl* + SiF(CH₃)₃. Its own record lists a doubt.", "r²SCAN+rVV10": -0.14, "HSE06-D3(BJ)": -0.12, "rev-vdW-DF2": -0.08, "RPBE": 0.05, "ωB97M-V": -0.11}, {"member": "SiCl₂(CH₃)₂", "note": "F* + SiCl₂(CH₃)₂ → Cl* + SiFCl(CH₃)₂. The surface after is in the lowest form that was found with the ligand on that atom, and not the path's own. Its own record lists a doubt.", "r²SCAN+rVV10": -0.22, "rev-vdW-DF2": -0.15, "RPBE": -0.03, "HSE06-D3(BJ)": -0.2, "ωB97M-V": -0.18}, {"member": "SiCl₃(CH₃)", "note": "F* + SiCl₃(CH₃) → Cl* + SiFCl₂(CH₃).", "r²SCAN+rVV10": -0.27, "HSE06-D3(BJ)": -0.24, "rev-vdW-DF2": -0.19, "RPBE": -0.07, "ωB97M-V": -0.23}, {"member": "SiCl₄", "note": "F* + SiCl₄ → Cl* + SiFCl₃. The surface after is in the lowest form that was found with the ligand on that atom, and not the path's own. Its own record lists a doubt.", "r²SCAN+rVV10": -0.29, "rev-vdW-DF2": -0.21, "RPBE": -0.08, "HSE06-D3(BJ)": -0.26, "ωB97M-V": -0.25}, {"member": "SiFCl₃", "note": "F* + SiFCl₃ → Cl* + SiF₂Cl₂. The surface after is in the lowest form that was found with the ligand on that atom, and not the path's own. Its own record lists a doubt.", "r²SCAN+rVV10": -0.3, "rev-vdW-DF2": -0.22, "RPBE": -0.09, "HSE06-D3(BJ)": -0.28, "ωB97M-V": -0.26}, {"member": "SiHCl(CH₃)₂", "note": "F* + SiHCl(CH₃)₂ → Cl* + SiHF(CH₃)₂.", "r²SCAN+rVV10": -0.14, "HSE06-D3(BJ)": -0.12, "rev-vdW-DF2": -0.08, "RPBE": 0.06, "ωB97M-V": -0.11}, {"member": "SnCl₄", "note": "F* + SnCl₄ → Cl* + SnFCl₃.", "r²SCAN+rVV10": 0.58, "HSE06-D3(BJ)": 0.61, "rev-vdW-DF2": 0.61, "RPBE": 0.68, "ωB97M-V": 0.63}, {"member": "TiCl₄", "note": "F* + TiCl₄ → Cl* + TiFCl₃. Its own record lists a doubt.", "r²SCAN+rVV10": 0.04, "HSE06-D3(BJ)": 0.04, "rev-vdW-DF2": 0.07, "RPBE": 0.13, "ωB97M-V": 0.03}], "agreement": {"margin": 0.03, "all methods but RPBE": {"on_each_member's_sign": {"agree": 12, "disagree": 0, "too_close_to_tell": 8}, "on_each_pair's_order": {"agree": 157, "disagree": 4, "too_close_to_tell": 29}}, "all methods": {"on_each_member's_sign": {"agree": 9, "disagree": 3, "too_close_to_tell": 8}, "on_each_pair's_order": {"agree": 155, "disagree": 5, "too_close_to_tell": 30}}, "HSE06-D3(BJ) against r²SCAN+rVV10": {"on_each_member's_sign": {"agree": 14, "disagree": 0, "too_close_to_tell": 6}, "on_each_pair's_order": {"agree": 165, "disagree": 0, "too_close_to_tell": 25}, "mean_difference": 0.0005, "mean_absolute_difference_as_percent_of_the_mean_size": 10.9, "mean_absolute_difference_in_changes_between_members_as_percent_of_their_mean_size": 10.5}, "rev-vdW-DF2 against r²SCAN+rVV10": {"on_each_member's_sign": {"agree": 15, "disagree": 0, "too_close_to_tell": 5}, "on_each_pair's_order": {"agree": 165, "disagree": 2, "too_close_to_tell": 23}, "mean_difference": 0.054, "mean_absolute_difference_as_percent_of_the_mean_size": 27.3, "mean_absolute_difference_in_changes_between_members_as_percent_of_their_mean_size": 12.3}, "ωB97M-V against r²SCAN+rVV10": {"on_each_member's_sign": {"agree": 15, "disagree": 0, "too_close_to_tell": 5}, "on_each_pair's_order": {"agree": 163, "disagree": 0, "too_close_to_tell": 27}, "mean_difference": 0.0155, "mean_absolute_difference_as_percent_of_the_mean_size": 17.5, "mean_absolute_difference_in_changes_between_members_as_percent_of_their_mean_size": 12.9}, "RPBE against r²SCAN+rVV10": {"on_each_member's_sign": {"agree": 12, "disagree": 3, "too_close_to_tell": 5}, "on_each_pair's_order": {"agree": 163, "disagree": 1, "too_close_to_tell": 26}, "mean_difference": 0.166, "mean_absolute_difference_as_percent_of_the_mean_size": 83.8, "mean_absolute_difference_in_changes_between_members_as_percent_of_their_mean_size": 14.6}}}]}